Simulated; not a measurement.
{"formula": "V2FeNi6", "space_group": "C2/m", "property": "Bader charges", "method": {"name": "r²SCAN, with Bader's analysis of the density", "program": "our DFT code", "known_error": "In our tests on over 100 crystals, our DFT code's and VASP's mean charges of an element differed by 0.01 e in the median, and by about 0.3 e at most, in perchlorates, where our DFT code's match a calculation with all the electrons."}, "notes": ["Sites are numbered by element in the order of the structure's list, and are given only where an element's atoms differ by 0.05 e or more.", "A Bader charge is not an oxidation state: in a salt it's usually smaller, and in an alloy it also counts how the atoms share the space.", "Our own script averages the atoms' charges, and gives any maximum of the density on a bond between two like atoms of a non-metal or metalloid to those atoms.", "Electrons between the atoms, as in an electride, count as an atom's unless the density has a maximum there.", "The remaining notes are on the crystal's structure and ground state.", "r²SCAN puts the magnetic metals Cr, Fe and Co too low in energy beside many of their compounds, so one that has been made can seem unstable, most of all where that element is among its competing phases.", "r²SCAN can give a metal moments that are too large, or that the real one lacks, and can choose the wrong order."], "caution": "The crystal's structure or ground state is in some doubt; see the notes after the results.", "values": {"mean_charges_e": {"V": 1.06, "Fe": 0.02, "Ni": -0.36}, "charges_of_unlike_sites_e": {"Ni1": -0.44, "Ni2": -0.34, "Ni3": -0.29}, "mean_basin_volumes_Å3": {"V": 9.3, "Fe": 11.1, "Ni": 11.6}}, "structure": {"cell": {"a": 10.739, "b": 3.461, "c": 5.653, "beta": 108.75}, "sites": [["V", "4i", 0.4394, 0, 0.6716], ["Fe", "2a", 0, 0, 0], ["Ni", "4i", 0.108, 0, 0.6659], ["Ni", "4i", 0.224, 0, 0.3333], ["Ni", "4i", 0.3324, 0, 0.9967]], "relaxed_in": "r²SCAN", "starting_structure": "a calculated one from the Alexandria database"}, "ground_state": {"method": "r²SCAN", "program": "our DFT code", "energy_above_hull_meV_per_atom": 94, "magnetic_order": "ferrimagnetic", "kind_of_order_is_decided_in_this_method": false}, "notes_on_the_results": {"notes": ["The remaining notes are on the crystal's structure and ground state.", "The magnetic order is undecided, since the lowest states are too close to rank with confidence."]}, "run_times": {"this_property": ["Our DFT code, r²SCAN single point with Bader charges (9 atoms, 1,024 k-points, spin-polarised): 78 s on 16 vCPUs (AMD EPYC)."]}}